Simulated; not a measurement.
{"formula": "YAg2Te3", "space_group": "C2/m", "property": "plasma frequency and Fermi velocity", "method": {"name": "r²SCAN+rVV10", "program": "The DFT code and BoltzTraP2 26.3.1", "known_error": "In our tests on 28 metals, its plasma frequencies missed the measured ones by 13% in the median and were mostly too high, most of all in the magnets Fe and FeSn, at 1.7 and 2.6 times the measured."}, "notes": ["BoltzTraP2 interpolated the bands from 1301 irreducible k-points. The sums over the Fermi surface are at 300 K, without spin–orbit coupling. The plasma frequency is Drude's, unscreened. All electrons are taken to have one mean free path λ, which isn't calculated. Correlations that make electrons heavier are left out."], "structure": {"cell": {"a": 21.99, "b": 4.214, "c": 7.658, "beta": 94.67}, "sites": [["Ag", "4i", 0.0423, 0, 0.1569], ["Ag", "4i", 0.2945, 0, 0.5575], ["Y", "4i", 0.3486, 0, 0.9565], ["Te", "4i", 0.0856, 0, 0.8198], ["Te", "4i", 0.2448, 0, 0.2134], ["Te", "4i", 0.4195, 0, 0.6252]], "relaxed_in": "r²SCAN+rVV10", "starting_structure": "a calculated one from the Alexandria database"}, "values": {"plasma_frequency_eV": 2.19, "rms_fermi_velocity_1e5_m_per_s": 3.48, "resistivity_times_mean_free_path_1e-16_ohm_m2": 37.1, "lowest_plasma_frequency_eV": 1.5, "highest_plasma_frequency_eV": 3.01, "resistivity_times_mean_free_path_along_best_axis_1e-16_ohm_m2": 19.4, "resistivity_times_mean_free_path_along_worst_axis_1e-16_ohm_m2": 77.3}, "ground_state": {"method": "r²SCAN+rVV10", "program": "dft", "energy_above_hull_meV_per_atom": 78, "magnetic_order": "none"}, "notes_on_the_results": {"notes": ["The plasma frequency is 3.01 eV along b, 1.75 at 16° from c and 1.50 at 16° from the normal to the bc plane, with a root mean square of 2.19. On their own k-mesh, these sums have 0.44 states per eV and atom at the Fermi level.", "The resistivity times λ is 19.4 × 10⁻¹⁶ Ω m² along b, 60.8 at 19° from c and 77.3 at 19° from the normal to the bc plane, with a harmonic mean of 37.1."]}, "run_times": {"this_property": ["r²SCAN+rVV10 single point with band energies, 8 runs (12 atoms, 144 k-points): from 12 s (bands at 64 k-points) to 69 s (bands at 650 k-points) on 16 vCPUs, summing to 4.0 min.", "BoltzTraP2, band interpolation and Boltzmann transport, 4 runs (12 atoms, 6 bands): from 4 s (64 irreducible k-points) to 13 s (1,301 irreducible k-points) on 4 vCPUs (AMD EPYC), summing to 28 s.", "Together these used 65 vCPU-minutes."]}}